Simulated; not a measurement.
{"formula": "Cu2MnCl5", "space_group": "Cm", "property": "plasma frequency and Fermi velocity", "method": {"name": "r²SCAN+U+rVV10 (U = 1.7 eV on Mn)", "program": "The DFT code and BoltzTraP2 26.3.1", "known_error": "In our tests on 28 metals, its plasma frequencies missed the measured ones by 13% in the median and were mostly too high, most of all in the magnets Fe and FeSn, at 1.7 and 2.6 times the measured."}, "notes": ["These figures depend on the U, and this method can leave a real Mott insulator metallic.", "These are the figures of the magnetic order that is given, and can change much with that order.", "The remaining notes are on the crystal's structure and ground state.", "r²SCAN binds monovalent Cu in halides too weakly against divalent Cu and the metal, by 0.3 to 0.5 eV for each Cu atom in our tests against measurement. So it makes the real CuCl, CuBr and CuI unstable, and halides with less Cu too stable.", "r²SCAN+U+rVV10 can choose the wrong magnetic order, or give one to a crystal that really has none."], "caution": "Some of these results are doubtful; see the notes after them.", "values": {"plasma_frequency_eV": null, "rms_fermi_velocity_1e5_m_per_s": null, "resistivity_times_mean_free_path_1e-16_ohm_m2": null}, "structure": {"cell": {"a": 10.159, "b": 7.816, "c": 5.901, "beta": 128.69}, "sites": [["Cu", "4b", 0, 0.2256, 0], ["Mn", "2a", 0.2031, 0, 0.613], ["Cl", "2a", 0.1726, 0, 0.9808], ["Cl", "2a", 0.517, 0, 0.8745], ["Cl", "2a", 0.9139, 0, 0.1437], ["Cl", "4b", 0.2287, 0.2919, 0.5105]], "relaxed_in": "r²SCAN+U+rVV10 (U = 1.7 eV on Mn)", "starting_structure": "a calculated one from the Alexandria database"}, "ground_state": {"method": "r²SCAN+U+rVV10", "program": "dft", "energy_above_hull_meV_per_atom": 104, "magnetic_order": "antiferromagnetic", "kind_of_order_is_decided_in_this_method": false}, "notes_on_the_results": {"notes": ["The sums over the Fermi surface are at 300 K, without spin–orbit coupling. The plasma frequency is Drude's, unscreened. All electrons are taken to have one mean free path λ, which isn't calculated. Correlations that make electrons heavier are left out. The figures below failed a check, so they are only a guide, and aren't given as values.", "The plasma frequency is 0.69 eV at 17° from the normal to the ab plane, 0.28 along b and 0.02 at 17° from a, with a root mean square of 0.43. The root-mean-square velocity is 2.57 × 10⁵ m/s. On their own k-mesh, these sums have 0.025 states per eV and atom at the Fermi level.", "The resistivity times λ is 311 × 10⁻¹⁶ Ω m² at 17° from the normal to the ab plane, 1200 along b and over 100000 at 17° from a, with a harmonic mean of 735. A product of over 999 isn't given as a value, since it is only rough, and the k-mesh's noise can make it far too low.", "These figures aren't settled: between the two densest k-meshes that were used, the lowest, the middle and the highest plasma frequency differ by 0.00, 0.01 and 0.04 eV, and their root mean square by 6%.", "A plasma frequency under 0.2 eV may be mostly the k-mesh's noise.", "A check of the slopes at some points suggests that the interpolation makes the plasma frequency about 4% too low.", "The remaining notes are on the crystal's structure and ground state.", "The crystal's relaxation moved far from the starting structure.", "The magnetic order is undecided, since the lowest states are too close to rank with confidence.", "The crystal comes out as a metal with its U, which suits insulators: a U favours moments, and an order of charges or orbitals that would open a gap can be missed."]}, "run_times": {"this_property": ["r²SCAN+U+rVV10 single point with band energies, 43 runs (16 atoms, 120 k-points, spin-polarised): from 64 s (bands at 60 k-points) to 5.2 min (bands at 433 k-points) on 16 vCPUs, summing to 2.4 h.", "BoltzTraP2, band interpolation and Boltzmann transport, 4 runs (16 atoms, 6 bands): from 3 s (60 irreducible k-points) to 9 s (1,207 irreducible k-points) on 4 vCPUs (Intel Xeon), summing to 20 s.", "BoltzTraP2, band interpolation and Boltzmann transport, 2 runs (16 atoms, 6 bands): 34 s (3,524 irreducible k-points) and 4.5 min (10,394 irreducible k-points) on 32 vCPUs.", "Together these used 41 vCPU-hours."]}}